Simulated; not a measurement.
{"formula": "YFe2Al10", "space_group": "Cmcm", "property": "electric field gradients and quadrupole couplings", "method": {"name": "r²SCAN", "program": "dft", "known_error": "In our tests on 74 crystals, none a known magnet or with a U, 83 quadrupole couplings lay typically 10% from the measured ones, but small ones can be far off, and in four salts with nearly degenerate d orbitals Fe's Mössbauer splittings were mostly 1.6 to 3 times too large."}, "notes": ["The gradients are for atoms at rest. Vzz is the tensor's principal value of largest size. A coupling is the size of eQVzz/h, for the isotope's tabulated quadrupole moment Q (Stone, IAEA, INDC(NDS)-0833, 2021). A site's number counts its element's sites in the structure's order.", "The gradients are those of the magnetic state, whose order, uneven filling of the orbitals or slight distortion can give a site a gradient or an asymmetry that the structure's symmetry forbids. Where it makes a site's atoms differ, the largest is given. An NQR line leaves out the hyperfine field of that order, which would split it."], "caution": "Some of these results are doubtful; see the notes after them.", "values": {"sites": {"Y": {"Vzz_1e21_V_per_m2": 0.76, "asymmetry": 0.54}, "Fe": {"Vzz_1e21_V_per_m2": 0.88, "asymmetry": 0.48}, "Al1": {"Vzz_1e21_V_per_m2": -3.37, "asymmetry": 0.03, "Vzz_axis": "along b (towards a neighbouring Fe)", "isotope": "27Al", "quadrupole_coupling_size_MHz": 11.9, "highest_NQR_line_MHz": 3.58}, "Al2": {"Vzz_1e21_V_per_m2": 2.31, "asymmetry": 0.15, "Vzz_axis": "at 67° to its shortest bond (to Al)", "isotope": "27Al", "quadrupole_coupling_size_MHz": 8.18, "highest_NQR_line_MHz": 2.44}, "Al3": {"Vzz_1e21_V_per_m2": 2.87, "asymmetry": 0.12, "Vzz_axis": "at 45° to its shortest bond (to Al)", "isotope": "27Al", "quadrupole_coupling_size_MHz": 10.2, "highest_NQR_line_MHz": 3.04}, "Al4": {"Vzz_1e21_V_per_m2": -0.61, "asymmetry": 0.69, "Vzz_axis": "towards a neighbouring Al", "isotope": "27Al", "quadrupole_coupling_size_MHz": 2.16, "highest_NQR_line_MHz": 0.601}, "Al5": {"Vzz_1e21_V_per_m2": 2.64, "asymmetry": 0.76, "Vzz_axis": "along a", "isotope": "27Al", "quadrupole_coupling_size_MHz": 9.34, "highest_NQR_line_MHz": 2.57}}}, "structure": {"cell": {"a": 8.882, "b": 10.086, "c": 8.914}, "sites": [["Y", "4c", 0, 0.1251, 0.25], ["Fe", "8d", 0.25, 0.25, 0], ["Al", "8e", 0.2275, 0, 0], ["Al", "8f", 0, 0.1596, 0.5973], ["Al", "8f", 0, 0.3755, 0.0506], ["Al", "8g", 0.1506, 0.6288, 0.25], ["Al", "8g", 0.228, 0.3603, 0.25]], "relaxed_in": "r²SCAN", "starting_structure": "a calculated one from the Materials Project"}, "ground_state": {"method": "r²SCAN", "program": "dft", "energy_above_hull_meV_per_atom": 0, "magnetic_order": "antiferromagnetic"}, "notes_on_the_results": {"notes": ["By Löwdin's projections, Al1's p orbital along the axis of Vzz holds 0.84 electrons, and the two across it 0.68 each on average; Al3's p orbital along the axis of Vzz holds 0.63 electrons, and the two across it 0.78 each on average; Al5's p orbital along the axis of Vzz holds 0.67 electrons, and the two across it 0.80 each on average. These counts move charge from anions to cations, so they compare only between sites with like neighbours, and to about 0.03 electron. In our tests an imbalance of under 0.2 electron followed the gradient poorly.", "At Y and Fe, a coarser mesh of k-points may change the gradient by up to a quarter, or by 0.04 × 10²¹ V/m² where it is small.", "The remaining notes are on the crystal's structure and ground state.", "Only some starts reach its moments, and DFT often gives such a metal moments that the real one lacks, so this one's may not be real."]}, "run_times": {"this_property": ["r²SCAN single point with electric field gradients, 2 runs (52 atoms, spin-polarised): 78 s (72 k-points) and 1.9 min (128 k-points) on 16 vCPUs (AMD EPYC).", "r²SCAN single point (52 atoms, 120 k-points, spin-polarised): 2.1 min on 16 vCPUs (AMD EPYC).", "Together these used 85 vCPU-minutes."]}}